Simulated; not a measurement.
{"formula": "AgAuIn2O4", "space_group": "P-6m2", "property": "point defect", "of": {"defect": "N on O's site", "site": ["O", "2h", "1/3", "2/3", 0.336]}, "method": {"name": "HSE06 supercell at one k-point, with the atoms held where r²SCAN left them after a search in PBEsol, and corrected for its size", "program": "VASP 6.6.1, with our DFT code for the band gap and the permittivities, and pydefect 0.10.1 for the correction", "known_error": "Only two deep acceptors' levels were checked, which were 0.06 and 0.13 eV deeper than measured; those tests had no host whose gap r²SCAN closes."}, "notes": ["Only the nearest neighbours are listed, so longer bonds may be left out.", "The remaining notes are on the crystal's structure and ground state.", "r²SCAN puts Cu's and Ag's filled d levels too high, so such a compound's gap is typically 0.8 to 1.5 eV too narrow, and can close."], "caution": "Some of these results are doubtful; see the notes after them.", "structure": {"cell": {"a": 3.301, "c": 12.506}, "sites": [["Ag", "1a", 0, 0, 0], ["Au", "1d", "1/3", "2/3", 0.5], ["In", "2i", "2/3", "1/3", 0.2519], ["O", "2g", 0, 0, 0.1667], ["O", "2h", "1/3", "2/3", 0.336]], "relaxed_in": "r²SCAN", "starting_structure": "a calculated one from the Open Quantum Materials Database"}, "values": {"host_band_gap_eV": 0.73, "stable_charges": [0, -1], "further_charges_may_be_stable": true, "transition_levels": [{"charges": "0/-1", "above_valence_band_eV": null, "below_conduction_band_eV": null}]}, "ground_state": {"method": "r²SCAN", "program": "our DFT code", "energy_above_hull_meV_per_atom": 19, "magnetic_order": "none"}, "notes_on_the_results": {"notes": ["Charges from +1 to −1 were calculated, in a supercell of 72 atoms whose images lie 9.9 Å apart. There, at one mean-value k-point, away from Γ, VASP relaxed nine defect structures with PBEsol, and then, with r²SCAN, the best at each charge that the defect held. A relaxation stops, often at its first step in the second functional, once it is predicted to gain under 4 meV more in the first or 8 meV in the second, and that gain is counted. One that runs out of steps may have up to 50 meV left. The size correction (after Kumagai and Oba) uses a static permittivity of 7.4 to 8.8 by axis, from our DFT code's perturbation theory with r²SCAN. That functional gives this crystal next to no gap, so the permittivity is a rough one, from a coarse k-mesh that avoids the points of high symmetry, and with the response to a field in HSE06. Of two sites it is on the one that is lowest at a charge of −1, by 0.13 eV in PBEsol. Its other charges were started only there, and on another site its levels may differ.", "VASP then ran HSE06 on two of the defect's structures and on the perfect cell, with the atoms held. Those are the states that were stable in r²SCAN or might become so, and the hybrid hasn't tested any other charge. The valence-band top is the perfect cell's highest level, moved by r²SCAN's step from its k-point to the true top, and the gap of 0.7 eV is HSE06's by our DFT code. Spin–orbit coupling is left out, and may narrow that gap by up to a few tenths of an eV.", "As the Fermi level rises through the gap, the defect's charge goes from 0 to −1. (0/−1) isn't settled: at a charge of 0, not every starting structure settled in the search for a distortion that traps its hole. It isn't known whether the defect can turn positive.", "Counting from the valence-band top, the study from r²SCAN's energies, in the same gap, has (0/−1) not settled.", "At a charge of −1, it has 1 Au at 1.99 Å and 3 In at 2.14 Å, where O had 1 Au at 2.05 Å and 3 In at 2.18 Å.", "In HSE06 some of the charge is in a band at a charge of 0, so that state is left out.", "These further numbers aren't settled. A state at a charge of 0 isn't counted, since some of the charge is in a band. If it is counted, then by HSE06's own states, at 0 and −1, (0/−1) lies 0.32 eV below the conduction-band bottom. The energy of so spread a hole depends on the cell. At its one k-point, the perfect crystal's highest filled level lies 0.06 eV below the valence-band top, and the hole gains up to 0.12 eV by exchange with itself.", "In r²SCAN the crystal's bands meet or nearly do, so its step to the valence-band top is rough.", "The remaining notes are on the crystal's structure and ground state.", "Spin–orbit coupling takes the ground state's density of states at the Fermi level from 0.02 to 0.11 per eV per atom."]}, "run_times": {"this_property": ["Our DFT code, r²SCAN single point (8 atoms, 98 k-points): 6 s on 4 vCPUs (AMD EPYC).", "Our DFT code, HSE06 single point with band energies (8 atoms, 192 k-points, bands at 4 k-points): 58 s on 16 vCPUs (AMD EPYC).", "Our DFT code, HSE06 single point (8 atoms, 192 k-points): 23 s on 16 vCPUs (AMD EPYC).", "Our DFT code, r²SCAN single point with band energies (8 atoms, 243 k-points, bands at 4 k-points): 11 s on 4 vCPUs (AMD EPYC).", "Our DFT code, r²SCAN DFPT permittivity and Born charges with their ground state (8 atoms, 98 k-points): 4.7 min on 4 vCPUs (AMD EPYC).", "Our DFT code, HSE06 DFPT permittivity and Born charges with their ground state (8 atoms, 98 k-points): 16 min on 16 vCPUs (AMD EPYC).", "Our DFT code, r²SCAN DFPT Γ-point phonons with their ground state (8 atoms, 98 k-points): 22 min on 4 vCPUs (AMD EPYC).", "pydefect, finite-size charge corrections, 9 runs: 2 to 4 s each on 4 vCPUs (AMD EPYC), summing to 30 s.", "Its runs, timed or not, include those on the perfect crystal, and the semilocal search for the defect's structures."]}}